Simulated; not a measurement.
{"formula": "NiPtIrO6", "space_group": "P-31c", "property": "Bader charges", "method": {"name": "r²SCAN+U (U = 2.4 eV on Ni), with Bader's analysis of the density", "program": "our DFT code", "known_error": "In our tests on over 100 crystals, our DFT code's and VASP's mean charges of an element differed by 0.01 e in the median, and by about 0.3 e at most, in perchlorates, where our DFT code's match a calculation with all the electrons."}, "notes": ["A Bader charge is not an oxidation state: in a salt it's usually smaller, and in an alloy it also counts how the atoms share the space.", "Our own script averages the atoms' charges, and gives any maximum of the density on a bond between two like atoms of a non-metal or metalloid to those atoms.", "Electrons between the atoms, as in an electride, count as an atom's unless the density has a maximum there.", "The values leave out spin–orbit coupling.", "The remaining notes are on the crystal's structure and ground state.", "The magnetic orders were compared without spin–orbit coupling, which is strong on Ir, and can change which is lowest.", "r²SCAN+U can choose the wrong magnetic order, or give one to a crystal that really has none."], "caution": "The crystal's structure or ground state is in some doubt; see the notes after the results.", "structure": {"cell": {"a": 5.092, "c": 8.625}, "sites": [["Ni", "2b", 0, 0, 0], ["Pt", "2c", "1/3", "2/3", 0.25], ["Ir", "2d", "2/3", "1/3", 0.25], ["O", "12i", 0.008, 0.3525, 0.6277]], "relaxed_in": "r²SCAN+U (U = 2.4 eV on Ni)", "starting_structure": "a calculated one from the Alexandria database"}, "values": {"mean_charges_e": {"Ni": 1.44, "Pt": 1.72, "Ir": 2.18, "O": -0.89}, "mean_basin_volumes_Å3": {"Ni": 9.2, "Pt": 12.0, "Ir": 10.8, "O": 10.8}}, "ground_state": {"method": "r²SCAN+U", "program": "our DFT code", "energy_above_hull_meV_per_atom": 91, "magnetic_order": "ferrimagnetic", "kind_of_order_is_decided_in_this_method": false}, "notes_on_the_results": {"notes": ["The remaining notes are on the crystal's structure and ground state.", "The magnetic order is undecided, since the lowest states are too close to rank with confidence.", "The gap depends on the order: in r²SCAN+U and on the same k-points, another state, with opposed spins and no net moment, has a gap of 0.28 eV.", "The Ni and Ir ions lie on a symmetry axis and, by a rough count from the net moment, may have their d level partly filled, and no run started from a Jahn–Teller distortion that alternates from ion to ion. So r²SCAN+U could have missed a gap that needs such a distortion, or an order of the orbitals or charges.", "The crystal comes out as a metal with its U, which suits insulators: a U favours moments, and an order of charges or orbitals that would open a gap can be missed.", "Spin–orbit coupling takes the ground state's density of states at the Fermi level from 0.13 to 0.25 per eV per atom."]}, "run_times": {"this_property": ["Our DFT code, r²SCAN+U single point with Bader charges (18 atoms, 600 k-points, spin-polarised): 45 s on 16 vCPUs (AMD EPYC)."]}}